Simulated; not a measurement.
{"formula": "Fe2NbIn", "space_group": "P4/mmm", "property": "magnetocrystalline anisotropy and orbital moments", "method": {"name": "r²SCAN with spin–orbit coupling, in the projected form, by second variation, summed by tetrahedra, without the spins' canting", "program": "dft", "known_error": "On 20 ferromagnetic metals in our tests, given their measured structures and orders, it had the measured easy direction for 16 and the anisotropy constant within a factor of two for 10, but another order can reverse its sign. r²SCAN has no unique form for spins that can tilt. On 60 random magnets with small cells, in the DFT code but with smearing, older PAW data and coarser k-meshes, the spin–orbit part in its multicollinear form, which we trust less, differed from the projected form's by a median of 21%, and had the other sign for 6."}, "notes": ["The anisotropy is for 0 K, and includes the dipolar energy. We haven't tested the orbital moments against measurements.", "The remaining notes are on the crystal's structure and ground state.", "r²SCAN puts the magnetic metals Cr, Fe and Co too low in energy beside many of their compounds, so one that has been made can seem unstable, most of all where that element is among its competing phases.", "r²SCAN can give a metal moments that are too large, or that the real one lacks, and can choose the wrong order."], "values": {"anisotropy_constant_MJ_per_m3": 1.18, "anisotropy_energy_meV_per_magnetic_atom": 0.23, "easy_axis": "c", "direction_is_clear_of_the_k_point_error": true, "orbital_moments_μB": {"spins along c": {"Fe": 0.057}, "spins along a": {"Fe": 0.054}}}, "structure": {"cell": {"a": 4.336, "c": 3.267}, "sites": [["Nb", "1a", 0, 0, 0], ["Fe", "2e", 0, 0.5, 0.5], ["In", "1c", 0.5, 0.5, 0]], "relaxed_in": "r²SCAN", "starting_structure": "a guess, made by putting other elements into a known structure and scaling its cell"}, "ground_state": {"method": "r²SCAN", "program": "dft", "energy_above_hull_meV_per_atom": 148, "magnetic_order": "antiferromagnetic"}, "notes_on_the_results": {"notes": ["In the calculated order, spins are parallel out to 3.07 Å, and opposed in all of the Fe–Fe pairs at 3.27 Å and in none at 4.34 Å. The real crystal's pattern can be another.", "Spin–orbit coupling is added to the collinear state by second variation. In r²SCAN the spin moments within atomic spheres are Fe ±2.54 μB.", "The easy axis is c. Spins at right angles to it, along a, cost 0.226 meV per magnetic atom more, so K = 1.18 MJ/m³, to within about 0.02 from the k-points and how they are summed.", "In meV per magnetic atom, the energy along a less that along c is made of +0.294 from spin–orbit coupling in second variation with smearing, −0.003 from removing the smearing and −0.065 from the dipolar fields between the atoms (without a sample's shape). Half the change in each element's spin–orbit energy is Nb +0.122, Fe +0.141, In +0.032. That splits what two elements cause together equally between them, and would add up to the first part if second order were exact.", "Orbital moments are means over a site's atoms, projected on orthogonalised (Löwdin) atomic orbitals, in second variation, and positive where parallel to the atom's spin.", "The dipolar part is summed over the spin density of the run without spin–orbit coupling. It leaves out each atom's field on itself, taking an atom to be all the points that lie nearest to it. With touching spheres as the atoms, it would be −0.062 meV per magnetic atom, in place of −0.065.", "In its projected form, r²SCAN sees the spin density only along the direction that is being tested, so a tilt of the spins away from that direction has no exchange field. Symmetry lets the spins cant when they lie along some of these directions. The projected form leaves out the energy of that canting, which can exceed the whole anisotropy, and reverse its sign.", "The finest k-mesh has 3,456 points. The directions' energies are summed on it by tetrahedra, which have no smearing but converge more slowly with the k-mesh. The density, the spin and orbital moments and the elements' shares have a Gaussian smearing of 0.1 eV. The PAW data and the cutoff, of 561 eV, are the defaults of the DFT code."]}, "run_times": {"this_property": ["r²SCAN single point (8 atoms, 432 k-points, spin-polarised): 40 s on 4 vCPUs (Intel Xeon).", "NumPy and SciPy, dipolar sum over the spin density: 6 s on 4 vCPUs (Intel Xeon).", "r²SCAN single point with force-theorem magnetic anisotropy, continued from the converged state (8 atoms, 432 k-points, 3,456-point k-mesh for the non-self-consistent bands, spin-polarised): 4.6 min on 4 vCPUs (Intel Xeon).", "Together these used 21 vCPU-minutes."]}}